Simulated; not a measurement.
{"formula": "Zn2In3Ga7", "space_group": "P2/m", "property": "relaxed structure and formation energy", "method": {"name": "r²SCAN", "program": "dft", "known_error": "On alloys and other crystals with few anions or none in our tests, it missed measured formation enthalpies by 0.05 eV per atom and volumes by 1.5% on average. Its competing phases and elements may have used any of our builds. Put on one zero, their energies agreed within 0.13 meV per atom in nine of ten, but about one magnetic run in fifty ended in another state."}, "notes": ["The hull is built from a list of measured and predicted phases of these elements, in the same method. Most of those were relaxed by a learned potential and then loosely by DFT, which in a few left the potential's cell as it was.", "The states at the Fermi level are averaged over about 0.1 eV.", "A label such as In1 counts that element's sites, in the structure's order.", "The formation energy is relative to hcp Zn, tetragonal In and α-Ga.", "Our list of phases has no other structure of this formula, so none was compared."], "caution": "Some of these results are doubtful; see the notes after them.", "values": {"formation_energy_eV_per_atom": 0.1, "energy_above_hull_meV_per_atom": 104, "cohesive_energy_eV_per_atom": 2.4, "band_gap_eV": 0.0, "states_at_fermi_level_per_eV_per_atom": 0.37, "unenhanced_sommerfeld_coefficient_mJ_per_K2_per_mol_of_atoms": 0.86, "density_g_per_cm3": 6.57, "volume_Å3_per_atom": 20.28, "magnetic_order": "none", "dimensions_of_bonding": 3, "is_polar": false, "nearest_neighbours_Å": {"Zn–Ga": 2.47, "Ga–Ga": 2.51, "In–Ga": 2.78, "Zn–In": 3.12}, "neighbours": {"Zn": "5 Ga at 2.47 to 2.64 Å and 4 In at 3.12 Å", "In1": "10 Ga (2 at 2.78, 4 at 2.87 and 4 at 3.41 Å)", "In2": "4 Zn at 3.12 Å and 8 Ga at 3.13 to 3.38 Å", "Ga1": "2 Ga at 2.59 Å (180° apart) and 4 In at 2.87 Å", "Ga2": "1 Zn at 2.47 Å, 2 Ga at 2.51 Å and 6 In (2 at 3.13, 2 at 3.14 and 2 at 3.32 Å)", "Ga3": "2 Zn at 2.54 and 2.62 Å, 3 In (1 at 2.78 and 2 at 3.38 Å) and 4 Ga (2 at 2.82 and 2 at 2.94 Å)", "Ga4": "5 Ga (1 at 2.59, 2 at 2.82 and 2 at 2.94 Å), 2 Zn at 2.64 Å and 2 In at 3.41 Å"}, "shortest_distances_of_other_pairs_Å": {"Zn–Zn": 3.96, "In–In": 3.96}, "lowest_mixture_of_other_formulas": [{"formula": "Ga", "share_of_atoms": 0.583}, {"formula": "ZnIn2", "space_group": "Fm-3m", "share_of_atoms": 0.375, "formation_energy_eV_per_atom": -0.011, "structure_is_from": "Alexandria"}, {"formula": "Zn", "share_of_atoms": 0.042}], "energy_above_that_mixture_meV_per_atom": 104}, "structure": {"cell": {"a": 4.16, "b": 3.962, "c": 14.787, "beta": 87.09}, "sites": [["Zn", "2m", 0.2853, 0, 0.2849], ["In", "1a", 0, 0, 0], ["In", "2n", 0.2279, 0.5, 0.6326], ["Ga", "1e", 0.5, 0.5, 0], ["Ga", "2m", 0.2588, 0, 0.4524], ["Ga", "2m", 0.2082, 0, 0.8183], ["Ga", "2n", 0.2752, 0.5, 0.1667]], "relaxed_in": "r²SCAN", "before_relaxation": {"source": "a calculated one from the Alexandria database", "space_group": "P2/m", "cell": {"a": 4.242, "b": 3.93, "c": 15.31, "beta": 95.61}, "sites": [["Zn", "2m", 0.2148, 0, 0.2824], ["In", "1a", 0, 0, 0], ["In", "2n", 0.2785, 0.5, 0.6365], ["Ga", "1e", 0.5, 0.5, 0], ["Ga", "2m", 0.2337, 0, 0.4508], ["Ga", "2m", 0.3179, 0, 0.8309], ["Ga", "2n", 0.1912, 0.5, 0.1576]]}}, "notes_on_the_results": {"notes": ["DFT reaches this structure both by itself and after a learned potential has taken the relaxation's first steps. No distortion of lower symmetry was looked for, except any that an order of spins or orbitals brings, so the crystal may be unstable against one.", "The crystal's relaxation moved far from the starting structure.", "No moments survive from a start with parallel spins."]}, "run_times": {"relaxation_and_ground_state": ["The learned potential PET-MAD, first guess at the structure, which DFT may not use (12 atoms): 15 s on 4 vCPUs (AMD EPYC).", "r²SCAN single point, 3 runs (12 atoms): from 13 s (140 k-points, light settings) to 18 s (40 k-points, spin-polarised) on 4 vCPUs (Intel Xeon), summing to 48 s.", "r²SCAN single point (12 atoms, 140 k-points, spin-polarised, light settings): 11 s on 16 vCPUs (Intel Xeon).", "r²SCAN relaxation, 6 runs (12 atoms): from 12 s (64 k-points, 7 steps) to 35 s (168 k-points, 12 steps) on 16 vCPUs, summing to 2.5 min.", "r²SCAN single point with band energies (12 atoms, 196 k-points, bands at 265 k-points): 11 s on 16 vCPUs (AMD EPYC).", "Together these used 50 vCPU-minutes."]}}